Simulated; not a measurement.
{"formula": "SrMgO2", "space_group": "Pnma", "property": "dielectric response", "method": {"name": "r²SCAN perturbation theory, at 0 K", "program": "dft", "known_error": "In our tests against measurements, in r²SCAN, electronic permittivities of main-group and closed-shell compounds were typically 4% too high (65 crystals), and static ones under 20 were 4% off (85, mostly measured at room temperature)."}, "notes": ["The indices and the reflectance, at normal incidence, hold well below the gap and above the vibrations, and the polarisability is by Clausius and Mossotti's relation. A single permittivity is a mean over directions, and the single index and the reflectance follow from the mean electronic permittivity. The principal indices are listed lowest first, and the birefringence is their spread.", "Tensors have x along a and y in the plane of a and b, and a Born tensor is that of the atom at its site's listed position, with a row for each direction of the field. An element's sites are numbered in the structure's order.", "The listed frequencies are harmonic, at Γ and transverse, with each degenerate set given once. Stability away from Γ wasn't calculated.", "The remaining notes are on the crystal's structure and ground state.", "The gap in r²SCAN is typically 20 to 30% too narrow, by our tests."], "caution": "The crystal's structure or ground state is in some doubt; see the notes after the results.", "values": {"static_permittivity": 11.6, "electronic_permittivity": 3.32, "ionic_permittivity": 8.3, "refractive_index": 1.82, "principal_refractive_indices": [1.82, 1.821, 1.826], "birefringence": 0.006, "reflectance_below_the_gap": 0.085, "electronic_polarisability_Å3_per_formula_unit": 5.75, "static_permittivity_tensor": [[13.5, 0, 0], [0, 10.6, 0], [0, 0, 10.8]], "electronic_permittivity_tensor": [[3.31, 0, 0], [0, 3.32, 0], [0, 0, 3.33]], "born_charges_e": [{"site": "Sr", "mean": 2.39, "tensor": [[2.32, 0, 0.04], [0, 2.46, 0], [0.04, 0, 2.38]]}, {"site": "Mg", "mean": 1.85, "tensor": [[1.83, 0, 0.01], [0, 1.79, 0], [0.01, 0, 1.91]]}, {"site": "O1", "mean": -2.12, "tensor": [[-2.2, 0, 0.16], [0, -2.08, 0], [0.08, 0, -2.09]]}, {"site": "O2", "mean": -2.11, "tensor": [[-1.96, 0, -0.02], [0, -2.17, 0], [0.01, 0, -2.2]]}], "infrared_active_frequencies_cm-1": [127, 158, 173, 180, 180, 226, 241, 292, 295, 348, 365, 445, 472, 497, 532, 589, 640], "permittivity_that_each_adds": [0.02, 0.16, 2.01, 0.29, 1.2, 1.28, 0.26, 0.72, 0.53, 0.19, 0.49, 0.24, 0.08, 0.51, 0.13, 0.1, 0.07], "other_optical_frequencies_cm-1": [41, 80, 107, 115, 124, 142, 168, 181, 185, 195, 207, 213, 242, 243, 249, 275, 290, 327, 391, 393, 443, 481, 498, 505, 505, 534, 567, 673], "highest_polar_longitudinal_frequency_cm-1": 687}, "structure": {"cell": {"a": 5.828, "b": 3.35, "c": 11.313}, "sites": [["Sr", "4c", 0.1723, 0.25, 0.1309], ["Mg", "4c", 0.3152, 0.25, 0.8685], ["O", "4c", 0.0712, 0.25, 0.7435], ["O", "4c", 0.25, 0.25, 0.4585]], "relaxed_in": "r²SCAN", "starting_structure": "a calculated one from the Open Quantum Materials Database"}, "ground_state": {"method": "r²SCAN", "program": "dft", "energy_above_hull_meV_per_atom": 104, "magnetic_order": "none"}, "notes_on_the_results": {"notes": ["Of the 8.30 that the ions add to the mean permittivity, 2.01 comes from the vibration at 173 cm⁻¹ (kinetic energy 71% O and 28% Sr), 1.28 from that at 226 cm⁻¹ (43% O, 38% Sr and 19% Mg) and 1.20 from that at 180 cm⁻¹ (39% Sr, 32% Mg and 30% O). The lowest vibration that adds 0.1 or more is at 158 cm⁻¹ (87% Sr and 11% O), and adds 0.16. The polar vibrations' mean frequency, weighted by what each adds and taken over inverse squares, is 218 cm⁻¹.", "The lowest optical vibration's kinetic energy is 65% Sr, 22% Mg and 13% O, and the highest one's 75% O and 24% Mg.", "The structure's symmetry forbids piezoelectricity.", "The remaining notes are on the crystal's structure and ground state.", "Started from a learned potential's guess instead, DFT relaxes the crystal into another form, with space group Pnma and 13.22 Å³ per atom, which is 17 meV per atom lower, and which the energy above the hull doesn't count."]}, "run_times": {"this_property": ["r²SCAN DFPT Γ-point phonons, permittivity and Born charges with their ground state (16 atoms, 48 k-points, further k-points of its own for the field's response): 29 s on 16 vCPUs (AMD EPYC)."]}}